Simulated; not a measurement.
{"material": "amorphous Sc₀.₉Si₀.₁O₁.₅₅ on 4H-SiC", "family": "amorphous insulators on GaN and silicon carbide", "design": {"channel": "4H-SiC", "host": "Sc", "guest": "Si", "share": 0.1, "nitrogen": 0}, "what": "one cell of amorphous Sc₀.₉Si₀.₁O₁.₅₅", "formula": "Sc38O65Si4", "method": "Quenched from the melt with the learned potential PET-MAD, which also gave the vibrations, and relaxed with its cell in r²SCAN (our DFT code). The gap with vibrations is from one snapshot, so its difference from the gap at rest is noisy. A gap is at Γ. It passes over one filled level for every 20 anions, and up to as many empty ones that are spread over fewer than ten atoms. Our DFT code is version 0.2.0, and VASP is version 6.6.1, in our patched build r10. PET-MAD gives forces in two ways, as the gradient of its energy and by a quicker direct prediction, which needn't agree with it. This cell was quenched with the gradient, and the glasses in the method's own check against measurements with the direct forces. The optical permittivity is from r²SCAN in VASP.", "check_against_measurements": {"summary": "Barriers for holes were compared with 18 photoemission values from three groups, mostly of simple oxides on GaN. A change of insulator within one group's values was 0.63 eV off, against 1.03 eV for predicting no change, but among the metal oxides alone it was hardly better than predicting no change. Barriers for electrons failed the same check (1.6 eV off, no better than no change), and oxynitrides, the interface's own dipole and the other properties are unchecked.", "properties": {"barrier for holes": {"bar": "missed, with an error in a change of 0.63 eV, where 0.5 was allowed and predicting no change gives 1.03", "least_change_taken_as_resolved": "0.65 eV"}}, "failed": {"barrier for electrons": "an error in a change of 1.63 eV, against a bar of 0.50 and 1.60 for predicting no change"}}, "known_limit": "Against 12 measured cases on GaN and SiC, ten of this method's conduction edges were within about 0.8 eV, as often high as low. MgO's was about 3 eV too low, and that of an oxide of Al and Ti 1.5 eV too high. So a change in the barrier for electrons between insulators was no better than predicting none.", "caveats": ["By our own rule, a cell is partly crystallised if its cations' strongest Bragg peak is over half a perfect crystal's. Glassy ones have 0.15 to 0.4 of it, and some lie between.", "The hybrid's gaps of these glasses can miss those of real films by about 2 eV either way. Silica's is 9.9 eV against a measured 8.9 (Afanas'ev and Stesmans, 2000), and MgO's barriers on GaN are 2.3 eV for holes and 0.1 for electrons, against a measured 1.2 and 2.8 (Supardan and colleagues, 2019)."], "quench_ps": 13.8, "partly_crystallised": false, "density_g_cm3": 3.588, "optical_permittivity_zz": 3.931, "gap_ev": {"r2scan": 4.375, "hse06": 5.611, "dielectric_dependent_pbe0": 6.422, "dielectric_dependent_pbe0_with_vibrations": 6.193}, "cations": {"Sc": {"anions_around": 5.868, "median_bond_angstrom": 2.108}, "Si": {"anions_around": 4.0, "median_bond_angstrom": 1.636}}, "largest_force_left_ev_angstrom": 0.044, "structure_from_learned_potential": {"lattice_angstrom": [[10.999, 0.0, 0.0], [0.0, 10.999, 0.0], [0.0, 0.0, 10.999]], "sites_fractional": [["Sc", 0.659, 0.4222, 0.8748], ["Sc", 0.6974, 0.945, 0.8423], ["Sc", 0.3753, 0.2811, 0.9772], ["O", 0.949, 0.2763, 0.0943], ["Sc", 0.4841, 0.7963, 0.2133], ["O", 0.153, 0.9984, 0.8641], ["Sc", 0.5861, 0.4895, 0.2292], ["Sc", 0.2766, 0.5392, 0.5631], ["O", 0.0885, 0.8861, 0.344], ["O", 0.5363, 0.0361, 0.8725], ["O", 0.0439, 0.8562, 0.6382], ["Sc", 0.3333, 0.5873, 0.1234], ["Si", 0.7771, 0.3544, 0.3706], ["O", 0.5407, 0.9281, 0.4852], ["O", 0.8486, 0.5864, 0.6564], ["O", 0.9514, 0.6772, 0.3815], ["O", 0.8513, 0.8863, 0.9371], ["O", 0.637, 0.3944, 0.4061], ["Sc", 0.2264, 0.7523, 0.352], ["Sc", 0.9399, 0.6894, 0.9813], ["Sc", 0.5611, 0.411, 0.5815], ["Sc", 0.7185, 0.9452, 0.5617], ["O", 0.9464, 0.0316, 0.1933], ["O", 0.1921, 0.5787, 0.29], ["Sc", 0.7019, 0.6804, 0.7355], ["O", 0.8147, 0.3177, 0.8922], ["O", 0.1737, 0.0337, 0.1752], ["Sc", 0.322, 0.1637, 0.5567], ["Sc", 0.1648, 0.7375, 0.7109], ["O", 0.4282, 0.144, 0.3987], ["O", 0.4513, 0.5432, 0.5143], ["Sc", 0.8293, 0.2339, 0.7141], ["O", 0.312, 0.1817, 0.8395], ["O", 0.1229, 0.3346, 0.895], ["O", 0.2281, 0.3707, 0.4965], ["O", 0.0274, 0.1424, 0.3907], ["Sc", 0.4392, 0.6866, 0.7963], ["O", 0.8853, 0.98, 0.5055], ["Sc", 0.2532, 0.4033, 0.3181], ["Sc", 0.3788, 0.8796, 0.5737], ["O", 0.78, 0.2437, 0.2688], ["O", 0.4081, 0.7748, 0.3831], ["O", 0.5982, 0.7748, 0.8642], ["O", 0.8188, 0.7225, 0.1251], ["Sc", 0.8406, 0.0756, 0.3556], ["Sc", 0.9188, 0.7332, 0.5507], ["O", 0.95, 0.1109, 0.7809], ["O", 0.0097, 0.5402, 0.8364], ["O", 0.0568, 0.3738, 0.3223], ["O", 0.6728, 0.3253, 0.7015], ["Sc", 0.1995, 0.5133, 0.8919], ["Si", 0.0646, 0.9396, 0.2083], ["O", 0.0708, 0.5897, 0.6123], ["O", 0.2477, 0.7236, 0.5382], ["O", 0.7357, 0.7469, 0.5004], ["O", 0.664, 0.414, 0.0776], ["O", 0.2865, 0.5703, 0.7406], ["O", 0.4465, 0.2848, 0.6197], ["O", 0.4127, 0.046, 0.6639], ["Si", 0.5378, 0.0425, 0.3895], ["Sc", 0.9689, 0.3948, 0.9623], ["O", 0.1372, 0.1641, 0.6108], ["O", 0.5289, 0.2994, 0.8904], ["Sc", 0.9855, 0.9303, 0.8108], ["Sc", 0.7863, 0.7284, 0.3125], ["Sc", 0.7657, 0.2554, 0.0836], ["O", 0.8525, 0.2974, 0.4855], ["O", 0.9751, 0.3681, 0.6713], ["O", 0.3077, 0.4432, 0.0139], ["O", 0.8222, 0.4794, 0.3008], ["O", 0.7883, 0.8475, 0.71], ["O", 0.0706, 0.77, 0.8723], ["Sc", 0.5399, 0.181, 0.7448], ["Sc", 0.0788, 0.0007, 0.507], ["Sc", 0.2159, 0.8331, 0.0084], ["Sc", 0.8007, 0.9258, 0.1132], ["O", 0.5082, 0.6333, 0.096], ["O", 0.5715, 0.5441, 0.7575], ["O", 0.7149, 0.0823, 0.0518], ["O", 0.67, 0.0944, 0.4252], ["O", 0.0543, 0.8309, 0.1095], ["O", 0.3679, 0.9366, 0.0113], ["O", 0.6202, 0.8614, 0.0908], ["O", 0.2835, 0.6702, 0.9561], ["O", 0.2368, 0.2543, 0.221], ["Sc", 0.5462, 0.697, 0.4722], ["Sc", 0.0605, 0.2064, 0.2174], ["Sc", 0.0447, 0.2967, 0.4981], ["Sc", 0.1259, 0.1758, 0.801], ["O", 0.4117, 0.4627, 0.2448], ["O", 0.3012, 0.7694, 0.1776], ["O", 0.499, 0.9868, 0.2542], ["O", 0.5184, 0.7533, 0.6438], ["O", 0.7753, 0.6081, 0.9018], ["O", 0.3189, 0.8303, 0.7545], ["Sc", 0.9977, 0.536, 0.2621], ["Sc", 0.5339, 0.0252, 0.0547], ["O", 0.7749, 0.9073, 0.2945], ["O", 0.2593, 0.9892, 0.4869], ["Sc", 0.6616, 0.6955, 0.0204], ["Si", 0.9726, 0.514, 0.6948], ["Sc", 0.3353, 0.1045, 0.2333], ["Sc", 0.3474, 0.0007, 0.8382], ["O", 0.4389, 0.1722, 0.1055], ["O", 0.702, 0.0785, 0.703], ["O", 0.0149, 0.5442, 0.0741], ["O", 0.612, 0.6665, 0.2978]]}, "structure_after_r2scan": {"lattice_angstrom": [[11.021, 0.096, -0.127], [0.096, 10.749, -0.396], [-0.127, -0.396, 11.193]], "sites_fractional": [["Sc", 0.661, 0.411, 0.8633], ["Sc", 0.6842, 0.918, 0.8596], ["Sc", 0.3699, 0.295, 0.9969], ["O", 0.9132, 0.3439, 0.1278], ["Sc", 0.4811, 0.802, 0.2549], ["O", 0.166, 0.9518, 0.8401], ["Sc", 0.5796, 0.5158, 0.2016], ["Sc", 0.2575, 0.5105, 0.5823], ["O", 0.0707, 0.9031, 0.3518], ["O", 0.5329, 0.032, 0.8845], ["O", 0.0309, 0.8422, 0.6282], ["Sc", 0.3189, 0.6055, 0.1272], ["Si", 0.7604, 0.41, 0.3597], ["O", 0.5614, 0.9525, 0.4711], ["O", 0.8745, 0.5596, 0.6593], ["O", 0.001, 0.6777, 0.3605], ["O", 0.858, 0.8869, 0.9469], ["O", 0.6571, 0.4676, 0.4558], ["Sc", 0.2044, 0.7593, 0.3749], ["Sc", 0.9364, 0.7075, 0.9924], ["Sc", 0.5661, 0.3953, 0.5953], ["Sc", 0.7258, 0.908, 0.5729], ["O", 0.9424, 0.0672, 0.2031], ["O", 0.1954, 0.5746, 0.2626], ["Sc", 0.7378, 0.6598, 0.7368], ["O", 0.8052, 0.3078, 0.9072], ["O", 0.1675, 0.0391, 0.1842], ["Sc", 0.3159, 0.1794, 0.5597], ["Sc", 0.186, 0.7726, 0.7152], ["O", 0.406, 0.1334, 0.3959], ["O", 0.4373, 0.5457, 0.5651], ["Sc", 0.8215, 0.1675, 0.6925], ["O", 0.3026, 0.1727, 0.8697], ["O", 0.074, 0.2383, 0.9771], ["O", 0.2435, 0.344, 0.4718], ["O", 0.0292, 0.1342, 0.4165], ["Sc", 0.4638, 0.6642, 0.7354], ["O", 0.8527, 0.0407, 0.5435], ["Sc", 0.2617, 0.4013, 0.3001], ["Sc", 0.4125, 0.8887, 0.565], ["O", 0.6781, 0.3585, 0.244], ["O", 0.4091, 0.7493, 0.4116], ["O", 0.5969, 0.7456, 0.8512], ["O", 0.8137, 0.7248, 0.1282], ["Sc", 0.837, 0.1022, 0.3761], ["Sc", 0.9753, 0.6747, 0.5349], ["O", 0.9521, 0.08, 0.783], ["O", 0.0422, 0.4465, 0.8077], ["O", 0.0738, 0.3679, 0.2982], ["O", 0.6701, 0.2882, 0.6981], ["Sc", 0.1742, 0.5664, 0.8981], ["Si", 0.0506, 0.9624, 0.2259], ["O", 0.0653, 0.4821, 0.5744], ["O", 0.1891, 0.6758, 0.5392], ["O", 0.8035, 0.7462, 0.4993], ["O", 0.6526, 0.4814, 0.0403], ["O", 0.2754, 0.5937, 0.7499], ["O", 0.4317, 0.2933, 0.6422], ["O", 0.409, 0.0529, 0.6668], ["Si", 0.5414, 0.0646, 0.3807], ["Sc", 0.9623, 0.3832, 0.9611], ["O", 0.1542, 0.1488, 0.6352], ["O", 0.5269, 0.3012, 0.8997], ["Sc", 0.9641, 0.8975, 0.8006], ["Sc", 0.8111, 0.7332, 0.3181], ["Sc", 0.7428, 0.2896, 0.0834], ["O", 0.8526, 0.3043, 0.4042], ["O", 0.9307, 0.3085, 0.6377], ["O", 0.2875, 0.4637, 0.9965], ["O", 0.8337, 0.5273, 0.3142], ["O", 0.7966, 0.8342, 0.7286], ["O", 0.0539, 0.7241, 0.8429], ["Sc", 0.5346, 0.1702, 0.7541], ["Sc", 0.0738, 0.0017, 0.5292], ["Sc", 0.2206, 0.8707, 0.0589], ["Sc", 0.8048, 0.9372, 0.1214], ["O", 0.4964, 0.6678, 0.1139], ["O", 0.6014, 0.5257, 0.7343], ["O", 0.7224, 0.1065, 0.0817], ["O", 0.6557, 0.152, 0.3921], ["O", 0.0371, 0.8514, 0.1175], ["O", 0.3606, 0.9809, 0.0397], ["O", 0.6407, 0.8769, 0.0508], ["O", 0.258, 0.7071, 0.987], ["O", 0.2465, 0.2641, 0.1703], ["Sc", 0.5531, 0.6447, 0.4684], ["Sc", 0.0623, 0.222, 0.1567], ["Sc", 0.0395, 0.3072, 0.4654], ["Sc", 0.1238, 0.1422, 0.8178], ["O", 0.414, 0.4752, 0.235], ["O", 0.296, 0.7991, 0.2131], ["O", 0.51, 0.9916, 0.2467], ["O", 0.5733, 0.7571, 0.6151], ["O", 0.7974, 0.6112, 0.8989], ["O", 0.3617, 0.8245, 0.7294], ["Sc", 0.007, 0.5261, 0.2325], ["Sc", 0.5492, 0.0431, 0.0651], ["O", 0.7906, 0.9218, 0.3032], ["O", 0.2444, 0.9238, 0.5076], ["Sc", 0.6582, 0.6862, 0.0165], ["Si", 0.972, 0.4478, 0.6791], ["Sc", 0.3424, 0.1086, 0.2061], ["Sc", 0.3558, 0.9922, 0.8458], ["O", 0.4652, 0.2017, 0.1209], ["O", 0.6832, 0.0423, 0.7168], ["O", 0.0301, 0.5527, 0.0448], ["O", 0.624, 0.6818, 0.3085]]}, "run_times": ["r²SCAN and HSE06 on the channel's crystal in our DFT code (8 atoms): 8 s on 16 vCPUs (Intel Xeon).", "melt and quench of the insulator on the channel with PET-MAD, 10 runs (282 atoms): 779 to 1,860 s each on 16 vCPUs (AMD EPYC, Intel Xeon).", "r²SCAN relaxation of the stack in our DFT code, 10 runs (378 atoms): 153 to 546 s each on 16 vCPUs (AMD EPYC, Intel Xeon).", "melt, quench and vibrations of the glass with PET-MAD, on its energy's gradient, 6 runs (107 atoms): 3,267 to 3,553 s each on 4 vCPUs (AMD EPYC).", "r²SCAN relaxation of the glass in our DFT code, 6 runs (107 atoms): 120 to 359 s each on 16 vCPUs (AMD EPYC, Intel Xeon).", "levels of the glass in our DFT code, once with HSE06 and twice with dielectric-dependent PBE0, 6 runs (107 atoms): 250 to 1,252 s each on 16 vCPUs (AMD EPYC, Intel Xeon)."]}